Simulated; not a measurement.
{"formula": "VO2", "space_group": "C2/m", "property": "band gap", "method": {"name": "HSE06, without phonons or spin–orbit coupling", "program": "dft", "known_error": "In our tests on seven magnetic oxides of Ti or V, HSE06's gap was 0.9 to 2.2 eV wider than the measured one."}, "notes": ["HSE06 can hold up moments and open a false gap in a compound that is really a metal, as many with one d electron or a mixed valence are.", "Coordinates of k are in the reciprocal axes of the conventional cell.", "The remaining notes are on the crystal's structure and ground state.", "A crystal with this formula and space group has been made, but this one began from another, predicted structure, and needn't have the same arrangement of atoms.", "r²SCAN+U can choose the wrong magnetic order, or give one to a crystal that really has none.", "A U can give moments to a compound with one d electron that really has none, as it does the metal SrVO₃, and VO₂, whose ions really pair."], "caution": "The crystal's structure or ground state is in some doubt; see the notes after the results.", "values": {"band_gap_eV": 1.9, "gap_type": "direct", "valence_top_at": "zone-boundary point k = (1, 0, 0)", "conduction_bottom_at": "zone-boundary point k = (1, 0, 0)", "least_direct_gap_eV": 1.9, "sizes_of_the_largest_moments_within_atomic_spheres_μB": {"V": 0.83}}, "measured": ["Measured on VO2 (P21/c): band gap 0.6 eV.", "Measured on VO2 (phase not stated): band gap 0.6 eV (insulating phase).", "Measured on VO2 (monoclinic M1, P21/c): band gap 0.6 eV."], "structure": {"cell": {"a": 8.987, "b": 8.183, "c": 5.556, "beta": 93.97}, "sites": [["V", "2a", 0, 0, 0], ["V", "2d", 0, 0.5, 0.5], ["V", "8j", 0.2363, 0.1865, 0.2478], ["O", "4i", 0.1134, 0, 0.3063], ["O", "4i", 0.3839, 0, 0.2159], ["O", "8j", 0.1412, 0.1681, 0.9363], ["O", "8j", 0.1409, 0.3299, 0.4118]], "relaxed_in": "r²SCAN+U (U = 1 eV on V)", "starting_structure": "a calculated one from the Alexandria database"}, "ground_state": {"method": "r²SCAN+U", "program": "dft", "energy_above_hull_meV_per_atom": 74, "band_gap_eV": 0.37, "magnetic_order": "ferromagnetic"}, "notes_on_the_results": {"notes": ["Both edges belong to the majority spin.", "The conduction bands are as low at the zone-boundary point k = (0.5, 0.5, −0.5), to within 0.01 eV.", "The remaining notes are on the crystal's structure and ground state.", "The crystal lies 74 meV per atom above another structure of this formula, one from our own calculations in space group P2_1/c.", "Another structure of this formula, a measured one (COD 3000344) in space group P2_1/c, lies 66 meV per atom below the crystal."]}, "run_times": {"this_property": ["HSE06 single point with band energies (18 atoms, 36 k-points, bands at 4 k-points, spin-polarised): 59 s on 16 vCPUs (AMD EPYC)."]}}